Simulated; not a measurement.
{"material": "amorphous SiO₂/largely crystalline HfO₂ with an oxide layer of 50% Be and 50% Sn", "family": "dipole layers between amorphous silica and largely crystalline hafnia", "design": {"dopant": "Sn", "codopant": "Be", "share": 50}, "added_cations_1e14_per_cm2": {"Be": 3.63, "Sn": 3.63}, "method": "Learned potentials made this structure. NEP89 quenched the two films, and PET-MAD relaxed them, and then, with every mass set to 25 u, melted the middle of the stack at 5000 K, held it at 3200 K for 4.5 ps, cooled it to 1400 K in 9 ps and then to 100 K, and relaxed it. r²SCAN at 500 eV (PAW, Γ point, dipole correction) then relaxed it for up to 12 steps, towards 0.12 eV/Å. Atoms tagged 0 stayed where the potentials put them, and those tagged 2 moved as one body. The undoped stacks' and crystalline oxides' values were calculated beforehand in the DFT code, with the same PAW files. A threshold shift is the vacuum step of a blank, which is the same stack with a layer of HfO₂, less this stack's.", "check_against_measurements": "This method missed its check: for six elements, differences between mean shifts were 0.32 V off, where 0.25 was allowed and predicting no change gives 0.44. That supports a large change's direction, and not its size. The other quantities are unchecked. No measured shift was compared for Be. No measured shift was compared for Sn.", "limits": "There is no silicon channel, gate metal or fixed charge, and the layer was put at the interface by hand. The potentials have no explicit long-range electrostatics. PET-MAD's energies favour large dipoles more than r²SCAN's do, so it probably exaggerates differences between layers. The slab's free faces can set its gap. The melt's height is fixed by an assumed volume for each oxide, which the added thickness mostly repeats.", "note": "This is one small glass. Its step scatters from glass to glass by 0.6 to 1.2 V, depending on the layer, so only the mean of many is a prediction. A state's shares are as the DFT code divides it among the atoms, and another division would give other shares.", "zero_of_the_shifts": "The blank only adds HfO₂ to HfO₂, which should shift nothing, yet its vacuum step lies 0.26 ± 0.05 V from that of the stack with no layer, for an unknown cause. So the zero of these shifts is unsure by about that much, and those from the blank were mostly more negative than the measured ones.", "threshold_shift_of_all_cells_V": {"mean": -0.002, "standard_error": 0.074, "cells": 120, "mean_from_the_stack_with_no_layer": 0.257}, "r2SCAN": {"vacuum_step_hafnia_less_silica_eV": -1.715, "slab_gap_eV": 2.69, "highest_filled_state_shares": {"Si": 0.01, "O": 0.95, "Hf": 0.0, "Be": 0.0, "Sn": 0.05}, "lowest_empty_state_shares": {"Si": 0.03, "O": 0.61, "Hf": 0.01, "Be": 0.01, "Sn": 0.34}, "threshold_shift_V": -0.26, "largest_force_left_eV_per_angstrom": 0.067, "dopants": {"Be": {"effective_coordination_number": 2.98, "oxygen_bond_angstrom": 1.543, "share_of_its_oxygens_on_Si": 0.3, "share_of_its_oxygens_on_Hf": 0.9}, "Sn": {"effective_coordination_number": 4.49, "oxygen_bond_angstrom": 2.007, "share_of_its_oxygens_on_Si": 0.6, "share_of_its_oxygens_on_Hf": 0.27}}, "Si_O_Si_bridges": 41, "oxygens_on_one_Si": 14, "O_O_bonds": 0}, "structure_from_the_learned_potentials": {"cell_angstrom": [10.5, 10.5, 28.0], "elements": "Si Si O O O Si O Si Si O O Si O O Si O O O O O O Si O O Si Si Si Si O O O Si O O O O Si O Si O O O O O Si O O O Si O O Si O Si O O Si O O O Si O Si O O O O O Si O Si O O O O Hf O Hf O Hf O O Hf O Hf Hf O O Hf O O O Hf O Hf O Hf O O O Hf O Hf O Hf Hf O Hf O O O O O O O O O O O O Hf O O O O Hf Hf O O Hf O O O Hf Hf Hf O Hf O O Hf O O O O O Be Sn O Sn O Be O O Sn O O O Be O O Sn Be O", "tags": "01101100010001111011011010111101100111011111110010010011101000001100010021211111222212222112121221111122111221211121212122121212122221222111221111111111111111111111", "positions_angstrom": [[5.265, 9.789, 6.081], [7.304, 5.956, 9.036], [2.489, 8.385, 15.552], [4.364, 3.748, 6.486], [8.285, 5.351, 10.198], [3.744, 7.825, 14.72], [2.082, 4.79, 7.137], [4.171, 7.804, 8.094], [0.012, 1.104, 6.808], [4.903, 9.556, 11.1], [4.382, 6.175, 7.814], [0.307, 8.926, 5.816], [2.952, 1.602, 7.291], [0.55, 1.573, 12.079], [10.063, 7.45, 11.048], [0.084, 3.672, 13.6], [7.19, 6.226, 13.971], [5.263, 8.869, 7.459], [9.897, 3.5, 11.075], [0.954, 7.98, 11.721], [6.665, 4.502, 8.607], [5.317, 8.015, 10.62], [1.778, 2.927, 9.031], [0.81, 10.486, 5.92], [1.101, 0.348, 13.047], [8.231, 9.89, 6.053], [2.029, 7.071, 12.578], [7.32, 7.328, 12.818], [2.88, 6.07, 11.582], [2.471, 10.364, 12.27], [0.596, 0.721, 8.306], [7.489, 5.613, 15.476], [9.062, 5.224, 15.485], [3.448, 6.298, 5.445], [4.139, 8.991, 5.155], [8.774, 7.354, 12.071], [3.636, 0.18, 11.174], [6.486, 3.095, 10.833], [2.056, 1.378, 8.624], [3.25, 7.984, 13.172], [8.523, 1.175, 9.367], [10.282, 9.888, 12.982], [6.402, 7.236, 9.543], [4.944, 2.488, 14.59], [9.796, 4.805, 10.065], [4.498, 4.277, 12.727], [1.498, 8.148, 5.025], [10.365, 4.466, 8.613], [0.641, 3.162, 12.207], [6.758, 9.815, 5.395], [2.825, 8.132, 7.236], [5.645, 3.556, 9.494], [8.307, 6.558, 7.906], [2.994, 7.885, 5.628], [3.986, 7.836, 9.69], [2.89, 0.503, 9.732], [3.427, 4.564, 11.496], [8.932, 0.849, 6.445], [9.505, 8.12, 9.663], [9.318, 9.075, 5.127], [3.603, 5.219, 6.706], [0.397, 2.699, 6.698], [4.455, 2.186, 7.093], [5.073, 0.924, 6.256], [4.295, 4.269, 10.13], [0.16, 5.955, 10.739], [5.297, 2.321, 8.492], [10.45, 8.149, 7.235], [1.056, 3.74, 7.806], [5.945, 7.271, 11.928], [9.045, 8.014, 8.064], [8.076, 9.159, 7.486], [2.256, 5.752, 22.915], [9.15, 1.914, 18.839], [9.251, 5.752, 22.911], [8.912, 9.783, 14.372], [6.339, 4.41, 15.599], [4.154, 5.849, 18.836], [1.236, 6.302, 13.764], [9.474, 8.658, 17.599], [9.244, 2.943, 22.971], [2.25, 0.502, 22.921], [0.502, 1.794, 22.549], [0.506, 0.54, 20.965], [7.451, 0.584, 18.805], [9.258, 9.631, 21.451], [9.256, 0.503, 22.923], [0.502, 3.267, 21.163], [4.003, 7.042, 22.547], [7.066, 1.622, 17.053], [5.791, 1.881, 19.15], [5.753, 8.192, 22.974], [7.469, 5.836, 18.734], [5.749, 0.502, 22.907], [2.283, 8.941, 17.399], [7.511, 0.535, 20.965], [2.254, 4.38, 21.444], [9.31, 9.931, 19.286], [0.758, 4.917, 17.071], [3.985, 2.188, 17.301], [5.825, 3.181, 17.545], [5.723, 4.558, 19.274], [9.249, 4.378, 21.445], [7.489, 5.788, 20.965], [0.4, 5.864, 18.806], [3.972, 0.855, 18.874], [0.869, 7.629, 18.051], [5.746, 4.382, 21.448], [2.256, 2.944, 22.972], [9.393, 4.544, 19.358], [2.253, 8.194, 22.973], [9.395, 8.422, 15.645], [2.198, 2.063, 19.106], [4.174, 4.632, 17.21], [7.508, 8.513, 21.162], [5.879, 7.098, 18.97], [5.749, 5.75, 22.926], [9.1, 7.0, 18.731], [3.991, 0.533, 20.96], [4.128, 6.296, 14.965], [5.754, 9.624, 21.444], [5.746, 2.942, 22.972], [2.248, 9.985, 19.283], [4.004, 8.509, 21.154], [4.394, 1.52, 11.624], [3.998, 1.793, 22.541], [2.297, 3.367, 17.429], [4.0, 3.256, 21.146], [3.698, 7.502, 17.868], [7.503, 7.042, 22.549], [0.506, 8.513, 21.152], [0.508, 5.79, 20.96], [7.496, 3.262, 21.152], [0.492, 0.932, 18.802], [0.506, 7.046, 22.543], [2.255, 9.63, 21.446], [4.008, 5.786, 20.963], [5.589, 8.581, 17.583], [5.704, 9.832, 19.287], [4.085, 9.991, 17.37], [7.499, 1.796, 22.543], [9.258, 8.192, 22.975], [2.357, 3.934, 15.344], [7.122, 6.612, 16.758], [7.251, 8.796, 13.5], [7.492, 9.403, 17.527], [8.826, 3.362, 18.517], [4.306, 4.381, 14.912], [0.508, 10.07, 17.265], [0.514, 4.957, 15.025], [7.687, 4.056, 17.778], [6.231, 9.422, 14.535], [9.284, 0.917, 15.523], [1.288, 0.798, 14.572], [8.269, 1.936, 11.005], [7.027, 0.116, 14.94], [7.568, 1.843, 12.827], [2.275, 4.862, 19.181], [7.758, 1.113, 15.812], [5.108, 8.644, 15.235], [0.798, 2.081, 16.985], [5.645, 2.483, 12.752], [0.353, 1.175, 15.746], [2.096, 3.654, 11.719]]}, "structure_after_r2SCAN": {"cell_angstrom": [10.5, 10.5, 28.0], "elements": "Si Si O O O Si O Si Si O O Si O O Si O O O O O O Si O O Si Si Si Si O O O Si O O O O Si O Si O O O O O Si O O O Si O O Si O Si O O Si O O O Si O Si O O O O O Si O Si O O O O Hf O Hf O Hf O O Hf O Hf Hf O O Hf O O O Hf O Hf O Hf O O O Hf O Hf O Hf Hf O Hf O O O O O O O O O O O O Hf O O O O Hf Hf O O Hf O O O Hf Hf Hf O Hf O O Hf O O O O O Be Sn O Sn O Be O O Sn O O O Be O O Sn Be O", "tags": "01101100010001111011011010111101100111011111110010010011101000001100010021211111222212222112121221111122111221211121212122121212122221222111221111111111111111111111", "positions_angstrom": [[5.265, 9.789, 6.081], [7.322, 5.942, 9.032], [2.752, 8.551, 15.39], [4.364, 3.748, 6.486], [8.318, 5.374, 10.203], [3.993, 7.988, 14.535], [2.082, 4.79, 7.137], [4.171, 7.804, 8.094], [0.012, 1.104, 6.808], [5.053, 9.651, 10.962], [4.382, 6.175, 7.814], [0.307, 8.926, 5.816], [2.952, 1.602, 7.291], [0.711, 1.641, 11.998], [10.208, 7.534, 10.965], [0.272, 3.731, 13.588], [7.394, 6.422, 13.883], [5.263, 8.869, 7.459], [9.973, 3.577, 11.097], [1.13, 8.064, 11.556], [6.665, 4.502, 8.607], [5.403, 8.079, 10.563], [1.776, 2.926, 9.03], [0.81, 10.486, 5.92], [1.32, 0.454, 12.98], [8.231, 9.89, 6.053], [2.203, 7.189, 12.447], [7.495, 7.505, 12.719], [3.018, 6.137, 11.49], [2.663, 10.427, 12.222], [0.596, 0.721, 8.306], [7.755, 5.804, 15.352], [9.319, 5.404, 15.339], [3.448, 6.298, 5.445], [4.139, 8.991, 5.155], [8.956, 7.459, 12.013], [3.782, 0.249, 11.092], [6.58, 3.122, 10.788], [2.056, 1.378, 8.624], [3.451, 8.092, 12.996], [8.594, 1.288, 9.232], [10.539, 9.954, 12.937], [6.425, 7.234, 9.503], [5.215, 2.65, 14.535], [9.839, 4.86, 10.063], [4.646, 4.354, 12.641], [1.498, 8.148, 5.025], [10.365, 4.466, 8.613], [0.762, 3.225, 12.167], [6.758, 9.815, 5.395], [2.825, 8.132, 7.236], [5.677, 3.546, 9.477], [8.307, 6.558, 7.906], [2.994, 7.885, 5.628], [4.03, 7.874, 9.694], [2.954, 0.54, 9.7], [3.534, 4.626, 11.448], [8.932, 0.849, 6.445], [9.544, 8.182, 9.627], [9.318, 9.075, 5.127], [3.603, 5.219, 6.706], [0.397, 2.699, 6.698], [4.455, 2.186, 7.093], [5.073, 0.924, 6.256], [4.344, 4.279, 10.075], [0.24, 6.02, 10.659], [5.297, 2.321, 8.492], [10.45, 8.149, 7.235], [1.056, 3.74, 7.806], [6.092, 7.422, 11.886], [9.045, 8.014, 8.064], [8.076, 9.159, 7.486], [2.618, 6.069, 22.747], [9.492, 2.204, 18.689], [9.614, 6.069, 22.744], [9.128, 9.927, 14.274], [6.616, 4.596, 15.48], [4.495, 6.135, 18.662], [1.4, 6.465, 13.65], [9.837, 8.939, 17.462], [9.607, 3.259, 22.803], [2.612, 0.818, 22.753], [0.865, 2.11, 22.381], [0.868, 0.857, 20.798], [7.801, 0.875, 18.645], [9.62, 9.948, 21.284], [9.618, 0.82, 22.755], [0.864, 3.583, 20.995], [4.366, 7.358, 22.379], [7.395, 1.889, 16.9], [6.14, 2.161, 19.002], [6.115, 8.508, 22.806], [7.813, 6.109, 18.574], [6.111, 0.818, 22.74], [2.637, 9.221, 17.204], [7.873, 0.851, 20.797], [2.616, 4.696, 21.276], [9.687, 10.227, 19.129], [1.063, 5.181, 16.933], [4.311, 2.461, 17.16], [6.161, 3.449, 17.39], [6.063, 4.854, 19.105], [9.611, 4.694, 21.278], [7.852, 6.105, 20.797], [0.754, 6.164, 18.649], [4.325, 1.122, 18.703], [1.231, 7.937, 17.937], [6.108, 4.698, 21.28], [2.618, 3.261, 22.804], [9.747, 4.837, 19.192], [2.616, 8.511, 22.805], [9.658, 8.586, 15.539], [2.53, 2.348, 18.959], [4.473, 4.898, 17.052], [7.87, 8.829, 20.994], [6.223, 7.385, 18.813], [6.111, 6.066, 22.758], [9.445, 7.273, 18.542], [4.354, 0.849, 20.792], [4.404, 6.471, 14.783], [6.116, 9.94, 21.276], [6.108, 3.259, 22.804], [2.603, 10.272, 19.105], [4.367, 8.825, 20.987], [4.526, 1.593, 11.559], [4.36, 2.109, 22.373], [2.613, 3.63, 17.304], [4.363, 3.573, 20.979], [4.047, 7.794, 17.71], [7.865, 7.358, 22.381], [0.868, 8.829, 20.984], [0.87, 6.106, 20.792], [7.858, 3.579, 20.985], [0.834, 1.21, 18.64], [0.868, 7.362, 22.375], [2.617, 9.947, 21.278], [4.37, 6.102, 20.796], [5.935, 8.853, 17.426], [6.034, 10.123, 19.118], [4.434, 10.269, 17.178], [7.861, 2.112, 22.375], [9.621, 8.508, 22.807], [2.634, 4.136, 15.209], [7.395, 6.823, 16.614], [7.467, 9.007, 13.331], [7.848, 9.667, 17.414], [9.188, 3.652, 18.354], [4.576, 4.559, 14.789], [0.859, 10.358, 17.067], [0.759, 5.096, 14.909], [8.023, 4.318, 17.638], [6.452, 9.627, 14.36], [9.549, 1.067, 15.402], [1.558, 0.963, 14.474], [8.387, 1.983, 10.903], [7.244, 0.268, 14.887], [7.707, 1.809, 12.72], [2.62, 5.154, 19.028], [8.026, 1.294, 15.671], [5.336, 8.836, 15.022], [1.093, 2.355, 16.833], [5.801, 2.533, 12.68], [0.633, 1.329, 15.659], [2.2, 3.742, 11.679]]}, "run_times": ["melt and quench of 2 cells with the learned potential PET-MAD, 64 runs (164 atoms): 2,167 to 7,486 s each on 4 vCPUs (AMD EPYC, Intel Xeon).", "r²SCAN relaxation, 128 runs (164 atoms): 135 to 988 s each on 16 vCPUs (AMD EPYC, Intel Xeon).", "HSE06 single point, 4 runs (164 atoms): 730 to 1,393 s each on 16 vCPUs (AMD EPYC, Intel Xeon)."]}